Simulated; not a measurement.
{"film": "amorphous Si₂N₂O", "gas": "H₂S", "bond": "Si–N", "reaction": "Si–N + H₂S → Si–SH + H–N", "method": "Plane-wave PAW DFT in VASP 6.6.1, at Γ, in fixed periodic cells with one molecule and no spin. The learned potential PET-MAD, with D3(BJ), proposed paths from each bond's roomiest sides, chose the bonds that DFT repeats, and chose the optimiser's steps. r²SCAN+rVV10 converged every minimum and saddle on its own forces at 400 eV, and relaxed down both sides of each saddle. Vibrations, and the energies that an outcome or a doubt quotes, are also at those settings. The other energies are single points at those structures, at 600 eV and with harder PAW datasets for most non-metals, in r²SCAN+rVV10, r²SCAN, rev-vdW-DF2 and PBE0-D3(BJ), of which the last three may prefer other structures. The top and the products were also tried as a triplet and with opposed spins, in r²SCAN+rVV10.", "cells": "The film is modelled by 6 periodic cells, with no surface, which were chosen from 32 for a low energy, a wide gap and few dangling bonds. First the learned potential PET-MAD-S 1.6 quenched 1 from the melt at a median of about 60 K/ps, with springs to keep hot anions from pairing; learned NEP potentials quenched 5 from the melt at a median of about 4 K/ps and a chosen density, with springs against gas molecules, and the learned PET-MAD-S 1.6 annealed those. r²SCAN, in an earlier build of our DFT code, then aged each by keeping whichever of over 100 local disturbances lowered it, and r²SCAN+rVV10 relaxed it to zero stress. This record uses 3 of them, with their atoms relaxed again in VASP.", "atoms_in_a_cell": {"N": 44, "O": 22, "Si": 44}, "check_against_measurements": "These reactions missed our check against the literature, which is thin, and covers only H₂O and H₂ at Si–O, Ge–O, Si–Si and Si–N. With zero-point energies, r²SCAN+rVV10's lowest energies of reaction were 0.5 to 1.6 eV under four measured enthalpies, in silica, a sodium silicate and amorphous silicon, with one sign right. That mean error of 1.1 eV, or 530% of their size, misses both our first mark of 35% and the looser 0.3 eV that replaced it. Looking afterwards, we found each measured value between our lowest and typical ones, so these quickly made cells' most strained bonds are probably weaker than those that such measurements see. Only two of three measured orders were right, as H₂ came out harder to free from silicon than from its nitride. Two barriers met their mark of 25% on average, which says little: H₂'s release from silicon was 36% too high, and SiO₂'s typical barrier for H₂O matched a value that a model only extrapolates from the growth of cracks.", "known_errors": "In 14 such reactions of small molecules, all four functionals put the top too low against CCSD(T), by 0.16 to 0.23 eV on average (12 to 18%). So their agreement doesn't bound the error, and a rate may be 10³ to 10⁴ times too high at 25 °C, though tunnelling would raise the true one. Their energies of reaction were 0.03 to 0.05 eV off (4 to 8%). At 26 bonds in films, none of them a sulphide or selenide, our second DFT code agreed in r²SCAN+rVV10 to about 0.01 eV (1 to 2%). So did a 2×2×2 mesh, but for In₂O₃ and silicon's Si–Si, where it was 0.05 to 0.08 eV higher (3 to 13%). The search can miss the molecule's lowest pose near a bond, which leaves a barrier too low. The rest is by the learned potential. In a cell twice as wide, tops moved by 0.05 eV on average (3%) and products by 0.08 eV (13%), mostly down. The choice of random bonds leaves a typical value unsure by about 0.2 eV (11% of a top, and 27% of an energy of reaction), and a lowest value depends on these cells' few most strained bonds. In eight cases of silicon's compounds with no metal, a search with twice the effort moved no lowest or median top or energy of reaction by over 0.07 eV (7% of their mean size).", "definitions": "The molecule H–Y splits across one of the film's bonds M–X, to give M–Y and X–H. Here M is Si, X is N, and Y is the molecule's S. Energies over the free gas include the strain of making room in a cell of fixed volume, which a surface would spare, and which can outweigh the bonds' own energies in a dense film or for a large molecule. The molecule reacts alone, inside the film. A second molecule, a surface, a charge or a radical can lower the barrier greatly. Other reactions, as where H goes to an atom that isn't bonded to M, weren't searched, and may be easier or end lower. These products too may lie lower once they have moved further apart. The top is the path's highest saddle, and the barrier counts from the lowest minimum found before it, which is usually the intact molecule near the bond or bound to M. Its way through the film to that minimum isn't included, and may be the slower step. The potential also proposed other forms of the molecule and of the products near the path's two ends, and the ways between those and the path weren't followed. The energy of reaction is that of the products' lowest form found. Where the film relaxed lower once the gas was taken away, energies count from that. Rates are for one bond, by harmonic transition-state theory, with no tunnelling or back reaction. Only the molecule, M, X and X's own H vibrate, none more softly than 60 cm⁻¹. A prefactor goes with the barrier as given, and so holds the zero-point term. The rate at 1 bar is the rate once there times the chance that a molecule is there, in equilibrium with an ideal gas, and free energies have each gas at 1 bar. The film needn't last at these temperatures.", "search": "The cells have 396 such bonds. The potential searched 24 at random, and 24 more whose tops or products were their cell's lowest in a quicker look at the rest. At the random ones it found a saddle at 13, products that didn't last at 6, other bonds reacting too or instead at 3, no path at 1 and the molecule splitting at another bond first at 1. Those counts aren't DFT's.", "summary_eV": {"the lowest top over the free gas": {"r²SCAN+rVV10": 1.17, "r²SCAN": 1.63, "rev-vdW-DF2": 1.17, "PBE0-D3(BJ)": 1.01, "note": "M and X stay bonded."}, "the barrier at the bond with the lowest top": {"r²SCAN+rVV10": 0.86, "r²SCAN": 0.87, "rev-vdW-DF2": 0.79, "PBE0-D3(BJ)": 0.89, "note": "M and X stay bonded."}, "the lowest energy of reaction": {"r²SCAN+rVV10": -0.77, "r²SCAN": -0.36, "rev-vdW-DF2": -0.54, "PBE0-D3(BJ)": -1.11}, "a typical top over the free gas": {"r²SCAN+rVV10": 3.94, "r²SCAN": 4.37, "rev-vdW-DF2": 3.82, "PBE0-D3(BJ)": 3.64, "note": "It's over 3 bonds. The potential found a path of this reaction's own at only 13 of 24 random bonds. M and X stay bonded at 3 of them."}, "a typical barrier": {"r²SCAN+rVV10": 2.98, "r²SCAN": 2.97, "rev-vdW-DF2": 2.85, "PBE0-D3(BJ)": 2.89, "note": "It's over 3 bonds. The potential found a path of this reaction's own at only 13 of 24 random bonds. M and X stay bonded at 3 of them."}, "a typical energy of reaction": {"r²SCAN+rVV10": 2.69, "r²SCAN": 3.12, "rev-vdW-DF2": 2.62, "PBE0-D3(BJ)": 2.35, "note": "It's over 3 bonds. The potential found a path of this reaction's own at only 13 of 24 random bonds. M and X stay bonded at 3 of them."}}, "methods_agree_on": {"the sign of the lowest energy of reaction": true, "the sign of a typical energy of reaction": true, "the order of the bonds' tops": true, "the order of their energies of reaction": true}, "bonds": [{"cell": 1, "atoms_M_and_X": [71, 24], "chosen_for": "being typical", "outcome": "The path has one saddle. The barrier counts from another minimum of the molecule's, which lies 1.86 eV under the path's start. The products' lowest form is 0.35 eV under the path's own end. M and X stay bonded in the products.", "over_the_free_gas_and_the_bare_film_eV": {"before the top": {"r²SCAN+rVV10": 0.03, "r²SCAN": 0.48, "rev-vdW-DF2": 0.09, "PBE0-D3(BJ)": -0.09}, "top": {"r²SCAN+rVV10": 4.69, "r²SCAN": 5.12, "rev-vdW-DF2": 4.67, "PBE0-D3(BJ)": 4.37}, "products": {"r²SCAN+rVV10": 3.46, "r²SCAN": 3.9, "rev-vdW-DF2": 3.42, "PBE0-D3(BJ)": 3.13}}, "barrier_eV": {"r²SCAN+rVV10": 4.66, "r²SCAN": 4.64, "rev-vdW-DF2": 4.58, "PBE0-D3(BJ)": 4.46}, "r²SCAN+rVV10": {"zero-point_energies_to_add_eV": {"before the top": 0.1, "top": 0.05, "products": 0.18}, "top's_imaginary_wavenumber_with_the_rest_of_the_film_held_per_cm": 1335, "bare_film": {"M's_neighbours_Å": "O 1.62, N 1.72, N 1.72, N 1.73", "X's_neighbours_Å": "Si 1.71, Si 1.73, Si 1.74", "angles_at_X_from_M_degrees": [108, 111], "distances_Å": {"M–X": 1.73}, "Bader_charges": {"M": 3.15, "X": -2.32}, "gap_at_Γ_eV": {"r²SCAN+rVV10": 4.11, "PBE0-D3(BJ)": 5.91}}, "before the top": {"distances_Å": {"M–X": 1.73, "M–Y": 4.88, "Y–H": 1.34, "X–H": 4.79}, "Bader_charges": {"M": 3.15, "X": -2.32, "Y": 0.0, "H": 0.02}, "Y's_neighbours_Å": "H 1.34, H 1.34", "gap_at_Γ_eV": {"r²SCAN+rVV10": 4.0, "PBE0-D3(BJ)": 5.7}}, "top": {"distances_Å": {"M–X": 1.85, "M–Y": 2.26, "Y–H": 1.8, "X–H": 1.34}, "Bader_charges": {"M": 3.12, "X": -2.14, "Y": -0.41, "H": 0.35}, "gap_at_Γ_eV": {"r²SCAN+rVV10": 3.19, "PBE0-D3(BJ)": 4.88}}, "products": {"distances_Å": {"M–X": 1.95, "M–Y": 2.22, "Y–H": 3.22, "X–H": 1.04}, "Bader_charges": {"M": 3.07, "X": -1.99, "Y": -0.6, "H": 0.45}, "Y's_neighbours_Å": "H 1.34, Si 2.22", "gap_at_Γ_eV": {"r²SCAN+rVV10": 3.19, "PBE0-D3(BJ)": 4.84}}, "atoms_about_M_at_the_top_Å": "Si(M) 0.00 0.00 0.00; O 0.72 -0.24 1.45; N -1.07 1.17 0.73; N -1.12 -0.76 -1.12; N(X) 1.23 1.02 -0.93; H(H) 1.78 -0.19 -0.75; S(Y) 1.34 -1.82 -0.11; Si -2.10 -1.74 -0.15; Si -2.60 0.55 1.01; Si 0.78 1.04 -2.65; N -2.36 -1.11 1.38; H 1.19 -2.36 -1.33; Si 1.69 2.44 0.10; N 0.56 -0.57 -3.20; N 2.23 1.81 1.64; N 0.28 3.45 0.25; O -0.54 1.98 -2.91; O 1.91 1.69 -3.59; O 3.58 -2.37 -1.11", "rates": {"25 °C": {"log10_prefactor_per_s": 13.2, "log10_rate_once_there_per_s": -65.6, "log10_rate_at_1_bar_per_s": -75.7, "its_range_over_the_methods": [-82.9, -70.3], "free_energy_of_reaction_eV": 4.14}, "400 °C": {"log10_prefactor_per_s": 12.6, "log10_rate_once_there_per_s": -22.3, "log10_rate_at_1_bar_per_s": -31.2, "its_range_over_the_methods": [-34.4, -28.8], "free_energy_of_reaction_eV": 4.81}, "900 °C": {"log10_prefactor_per_s": 12.4, "log10_rate_once_there_per_s": -7.6, "log10_rate_at_1_bar_per_s": -15.9, "its_range_over_the_methods": [-17.7, -14.5], "free_energy_of_reaction_eV": 5.66}}}}, {"cell": 1, "atoms_M_and_X": [80, 40], "chosen_for": "being typical", "outcome": "The path has one saddle. The barrier counts from another minimum of the molecule's, which lies 0.18 eV under the path's start. M and X stay bonded in the products.", "over_the_free_gas_and_the_bare_film_eV": {"before the top": {"r²SCAN+rVV10": 0.03, "r²SCAN": 0.48, "rev-vdW-DF2": 0.09, "PBE0-D3(BJ)": -0.1}, "top": {"r²SCAN+rVV10": 3.75, "r²SCAN": 4.18, "rev-vdW-DF2": 3.59, "PBE0-D3(BJ)": 3.51}, "products": {"r²SCAN+rVV10": 2.68, "r²SCAN": 3.1, "rev-vdW-DF2": 2.62, "PBE0-D3(BJ)": 2.37}}, "barrier_eV": {"r²SCAN+rVV10": 3.71, "r²SCAN": 3.7, "rev-vdW-DF2": 3.5, "PBE0-D3(BJ)": 3.61}, "r²SCAN+rVV10": {"zero-point_energies_to_add_eV": {"before the top": 0.1, "top": 0.03, "products": 0.17}, "top's_imaginary_wavenumber_with_the_rest_of_the_film_held_per_cm": 1359, "bare_film": {"M's_neighbours_Å": "O 1.65, N 1.74, N 1.75, N 1.75", "X's_neighbours_Å": "Si 1.75, Si 1.76, Si 1.85", "angles_at_X_from_M_degrees": [87, 134], "distances_Å": {"M–X": 1.75}, "Bader_charges": {"M": 3.13, "X": -2.26}, "gap_at_Γ_eV": {"r²SCAN+rVV10": 4.11, "PBE0-D3(BJ)": 5.91}}, "before the top": {"distances_Å": {"M–X": 1.75, "M–Y": 4.59, "Y–H": 1.34, "X–H": 5.38}, "Bader_charges": {"M": 3.13, "X": -2.26, "Y": 0.0, "H": 0.02}, "Y's_neighbours_Å": "H 1.34, H 1.34", "gap_at_Γ_eV": {"r²SCAN+rVV10": 4.0, "PBE0-D3(BJ)": 5.7}}, "top": {"distances_Å": {"M–X": 1.85, "M–Y": 2.32, "Y–H": 1.72, "X–H": 1.45}, "Bader_charges": {"M": 3.09, "X": -2.09, "Y": -0.4, "H": 0.31}, "gap_at_Γ_eV": {"r²SCAN+rVV10": 3.91, "PBE0-D3(BJ)": 5.65}}, "products": {"distances_Å": {"M–X": 1.93, "M–Y": 2.2, "Y–H": 2.86, "X–H": 1.04}, "Bader_charges": {"M": 3.06, "X": -1.97, "Y": -0.61, "H": 0.46}, "Y's_neighbours_Å": "H 1.35, Si 2.20", "gap_at_Γ_eV": {"r²SCAN+rVV10": 3.7, "PBE0-D3(BJ)": 5.4}}, "atoms_about_M_at_the_top_Å": "Si(M) 0.00 0.00 0.00; O 0.12 0.94 -1.40; N -1.16 0.95 0.89; N -0.14 -1.52 1.02; N(X) 1.80 -0.10 0.43; H(H) 1.49 -0.92 -0.72; S(Y) 0.21 -1.72 -1.54; O -2.25 0.13 -1.32; Si 1.40 -1.46 1.67; Si -1.17 0.77 -2.39; Si -2.63 0.14 1.34; H 0.43 -1.22 -2.77; Si 3.14 1.13 0.19; O 1.55 -0.86 3.18; O 2.77 -1.07 -2.45; O -1.23 -3.86 -0.02; O 4.34 0.45 -0.73; N 3.23 -3.14 -0.59; N 4.25 1.17 1.56; Si 3.41 -2.54 -2.16; N 1.00 -4.44 -1.47", "rates": {"25 °C": {"log10_prefactor_per_s": 13.3, "log10_rate_once_there_per_s": -49.5, "log10_rate_at_1_bar_per_s": -59.6, "its_range_over_the_methods": [-66.8, -55.6], "free_energy_of_reaction_eV": 3.35}, "400 °C": {"log10_prefactor_per_s": 12.7, "log10_rate_once_there_per_s": -15.2, "log10_rate_at_1_bar_per_s": -24.1, "its_range_over_the_methods": [-27.3, -22.3], "free_energy_of_reaction_eV": 4.01}, "900 °C": {"log10_prefactor_per_s": 12.5, "log10_rate_once_there_per_s": -3.5, "log10_rate_at_1_bar_per_s": -11.8, "its_range_over_the_methods": [-13.7, -10.8], "free_energy_of_reaction_eV": 4.86}}}}, {"cell": 2, "atoms_M_and_X": [97, 35], "chosen_for": "being typical", "outcome": "The path has one saddle. M and X stay bonded in the products.", "over_the_free_gas_and_the_bare_film_eV": {"before the top": {"r²SCAN+rVV10": 2.82, "r²SCAN": 3.24, "rev-vdW-DF2": 2.72, "PBE0-D3(BJ)": 2.45}, "top": {"r²SCAN+rVV10": 3.39, "r²SCAN": 3.82, "rev-vdW-DF2": 3.2, "PBE0-D3(BJ)": 3.03}, "products": {"r²SCAN+rVV10": 1.94, "r²SCAN": 2.37, "rev-vdW-DF2": 1.81, "PBE0-D3(BJ)": 1.54}}, "barrier_eV": {"r²SCAN+rVV10": 0.57, "r²SCAN": 0.57, "rev-vdW-DF2": 0.48, "PBE0-D3(BJ)": 0.59}, "r²SCAN+rVV10": {"zero-point_energies_to_add_eV": {"before the top": 0.15, "top": 0.05, "products": 0.22}, "top's_imaginary_wavenumber_with_the_rest_of_the_film_held_per_cm": 1099, "bare_film": {"M's_neighbours_Å": "N 1.69, N 1.71, N 1.72, O 1.76", "X's_neighbours_Å": "Si 1.69, Si 1.71, Si 1.74", "angles_at_X_from_M_degrees": [121, 139], "distances_Å": {"M–X": 1.69}, "Bader_charges": {"M": 3.09, "X": -2.33}, "gap_at_Γ_eV": {"r²SCAN+rVV10": 3.6, "PBE0-D3(BJ)": 5.38}}, "before the top": {"distances_Å": {"M–X": 1.73, "M–Y": 2.4, "Y–H": 1.34, "X–H": 2.52}, "Bader_charges": {"M": 3.07, "X": -2.32, "Y": -0.26, "H": 0.04}, "Y's_neighbours_Å": "H 1.34, H 1.36, Si 2.37, Si 2.40", "other_bonds_changed": {"made": {"Si–S(Y)": 1}}, "gap_at_Γ_eV": {"r²SCAN+rVV10": 3.53, "PBE0-D3(BJ)": 5.28}}, "top": {"distances_Å": {"M–X": 1.78, "M–Y": 2.38, "Y–H": 1.52, "X–H": 1.49}, "Bader_charges": {"M": 3.05, "X": -2.21, "Y": -0.58, "H": 0.32}, "other_bonds_changed": {"made": {"Si–S(Y)": 1}}, "gap_at_Γ_eV": {"r²SCAN+rVV10": 3.57, "PBE0-D3(BJ)": 5.29}}, "products": {"distances_Å": {"M–X": 1.82, "M–Y": 2.31, "Y–H": 2.51, "X–H": 1.06}, "Bader_charges": {"M": 3.03, "X": -2.1, "Y": -0.77, "H": 0.48}, "Y's_neighbours_Å": "H 1.34, Si 2.31, Si 2.31", "other_bonds_changed": {"made": {"Si–S(Y)": 1}}, "gap_at_Γ_eV": {"r²SCAN+rVV10": 3.58, "PBE0-D3(BJ)": 5.32}}, "atoms_about_M_at_the_top_Å": "Si(M) 0.00 0.00 0.00; N 0.39 1.53 0.69; N -1.38 0.78 -0.80; N(X) 0.89 -0.94 1.21; O 0.79 -1.05 -1.21; H(H) -0.37 -0.72 1.97; S(Y) -1.70 -1.04 1.30; Si -1.31 1.97 0.47; H -1.44 -2.34 1.01; Si 0.21 -2.78 -1.10; Si 2.51 -0.78 1.79; N -1.95 1.52 2.03; Si 0.73 -2.59 1.77; N 0.00 -3.38 0.44; N 2.49 0.77 2.58; O -3.08 -1.88 -0.79; Si -0.90 1.45 3.44; O 3.75 -0.56 0.80; N -0.37 -0.12 3.88; N 2.34 -2.49 2.31; O -0.20 -2.80 3.08; Si -4.00 -1.39 0.50; Si -3.59 1.04 2.25; Si -0.89 -1.84 4.23; O -3.53 -0.19 3.33; N -3.96 -2.39 1.98", "rates": {"25 °C": {"log10_prefactor_per_s": 14.6, "log10_rate_once_there_per_s": 5.0, "log10_rate_at_1_bar_per_s": -53.8, "its_range_over_the_methods": [-61.0, -47.8], "free_energy_of_reaction_eV": 2.67}, "400 °C": {"log10_prefactor_per_s": 13.8, "log10_rate_once_there_per_s": 9.5, "log10_rate_at_1_bar_per_s": -21.7, "its_range_over_the_methods": [-24.9, -19.0], "free_energy_of_reaction_eV": 3.38}, "900 °C": {"log10_prefactor_per_s": 13.6, "log10_rate_once_there_per_s": 11.1, "log10_rate_at_1_bar_per_s": -10.6, "its_range_over_the_methods": [-12.4, -9.1], "free_energy_of_reaction_eV": 4.31}}}}, {"cell": 3, "atoms_M_and_X": [93, 5], "chosen_for": "a low top and low products", "outcome": "The path has one saddle. The barrier counts from another minimum of the molecule's, which lies 0.50 eV under the path's start. That minimum was found close by in another search, which may not be among these runs. The products' lowest form is 0.19 eV under the path's own end.", "over_the_free_gas_and_the_bare_film_eV": {"before the top": {"r²SCAN+rVV10": 0.31, "r²SCAN": 0.75, "rev-vdW-DF2": 0.38, "PBE0-D3(BJ)": 0.11}, "top": {"r²SCAN+rVV10": 1.45, "r²SCAN": 1.89, "rev-vdW-DF2": 1.47, "PBE0-D3(BJ)": 1.25}, "products": {"r²SCAN+rVV10": -0.77, "r²SCAN": -0.36, "rev-vdW-DF2": -0.54, "PBE0-D3(BJ)": -1.11}}, "barrier_eV": {"r²SCAN+rVV10": 1.13, "r²SCAN": 1.13, "rev-vdW-DF2": 1.09, "PBE0-D3(BJ)": 1.14}, "r²SCAN+rVV10": {"zero-point_energies_to_add_eV": {"before the top": 0.12, "top": 0.05, "products": 0.21}, "top's_imaginary_wavenumber_with_the_rest_of_the_film_held_per_cm": 923, "bare_film": {"M's_neighbours_Å": "O 1.61, N 1.73, N 1.74, N 1.87", "X's_neighbours_Å": "Si 1.71, Si 1.72, Si 1.87", "angles_at_X_from_M_degrees": [89, 153], "distances_Å": {"M–X": 1.87}, "Bader_charges": {"M": 3.1, "X": -2.27}, "gap_at_Γ_eV": {"r²SCAN+rVV10": 3.21, "PBE0-D3(BJ)": 4.96}}, "before the top": {"distances_Å": {"M–X": 1.87, "M–Y": 3.75, "Y–H": 1.34, "X–H": 4.36}, "Bader_charges": {"M": 3.09, "X": -2.27, "Y": 0.06, "H": -0.02}, "Y's_neighbours_Å": "H 1.33, H 1.34", "gap_at_Γ_eV": {"r²SCAN+rVV10": 3.2, "PBE0-D3(BJ)": 4.93}}, "top": {"distances_Å": {"M–X": 2.83, "M–Y": 2.25, "Y–H": 1.57, "X–H": 1.63}, "Bader_charges": {"M": 3.04, "X": -2.13, "Y": -0.43, "H": 0.26}, "gap_at_Γ_eV": {"r²SCAN+rVV10": 3.4, "PBE0-D3(BJ)": 5.14}}, "products": {"distances_Å": {"M–X": 3.17, "M–Y": 2.15, "Y–H": 3.64, "X–H": 1.01}, "Bader_charges": {"M": 3.04, "X": -2.02, "Y": -0.61, "H": 0.46}, "Y's_neighbours_Å": "H 1.35, Si 2.15", "gap_at_Γ_eV": {"r²SCAN+rVV10": 3.37, "PBE0-D3(BJ)": 5.1}}, "atoms_about_M_at_the_top_Å": "Si(M) 0.00 0.00 0.00; O 0.46 -1.41 -0.69; N 1.32 0.95 -0.48; N -0.74 0.30 1.56; S(Y) -2.14 -0.02 -0.68; H(H) -1.79 -1.40 -0.02; N(X) -1.14 -2.32 1.16; Si 1.39 1.26 -2.20; Si -1.65 -1.11 2.13; Si 2.91 0.54 0.32; Si -0.05 -2.39 -1.86; H -2.29 -0.51 -1.91; O -1.02 -1.53 -2.90; O -0.76 -3.65 -1.18; N -3.35 -1.07 1.79; Si -0.40 -3.71 1.67; O 1.19 -3.95 1.44; Si -4.24 -2.18 0.75; N -4.10 -2.45 -1.00; O -0.62 -3.80 3.27; N -1.07 -5.15 1.04", "rates": {"25 °C": {"log10_prefactor_per_s": 13.6, "log10_rate_once_there_per_s": -5.6, "log10_rate_at_1_bar_per_s": -21.0, "its_range_over_the_methods": [-28.4, -17.7], "free_energy_of_reaction_eV": -0.06}, "400 °C": {"log10_prefactor_per_s": 12.9, "log10_rate_once_there_per_s": 4.4, "log10_rate_at_1_bar_per_s": -7.1, "its_range_over_the_methods": [-10.4, -5.6], "free_energy_of_reaction_eV": 0.62}, "900 °C": {"log10_prefactor_per_s": 12.7, "log10_rate_once_there_per_s": 7.9, "log10_rate_at_1_bar_per_s": -2.1, "its_range_over_the_methods": [-4.0, -1.3], "free_energy_of_reaction_eV": 1.48}}}, "doubts": ["Some of these results are doubtful; see the notes after them."], "notes_on_the_results": {"doubts": ["The path's stretches weren't all joined by saddles' own descents, so it may have a further hump."]}}, {"cell": 3, "atoms_M_and_X": [95, 40], "chosen_for": "a low top", "outcome": "The path has one saddle. With the rest of the film held, the reacting atoms have no unstable vibration at the top, so their softest stands in for it, and any rate is rougher. The products' lowest form is 0.09 eV under the path's own end. M and X stay bonded in the products.", "over_the_free_gas_and_the_bare_film_eV": {"before the top": {"r²SCAN+rVV10": 0.31, "r²SCAN": 0.75, "rev-vdW-DF2": 0.38, "PBE0-D3(BJ)": 0.11}, "top": {"r²SCAN+rVV10": 1.17, "r²SCAN": 1.63, "rev-vdW-DF2": 1.17, "PBE0-D3(BJ)": 1.01}, "products": {"r²SCAN+rVV10": 0.76, "r²SCAN": 1.22, "rev-vdW-DF2": 0.72, "PBE0-D3(BJ)": 0.54}}, "barrier_eV": {"r²SCAN+rVV10": 0.86, "r²SCAN": 0.87, "rev-vdW-DF2": 0.79, "PBE0-D3(BJ)": 0.89}, "r²SCAN+rVV10": {"zero-point_energies_to_add_eV": {"before the top": 0.12, "top": 0.11, "products": 0.17}, "bare_film": {"M's_neighbours_Å": "O 1.62, N 1.71, N 1.72, N 1.75", "X's_neighbours_Å": "Si 1.72, Si 1.77, Si 1.78", "angles_at_X_from_M_degrees": [87, 122], "distances_Å": {"M–X": 1.72}, "Bader_charges": {"M": 3.13, "X": -2.29}, "gap_at_Γ_eV": {"r²SCAN+rVV10": 3.21, "PBE0-D3(BJ)": 4.96}}, "before the top": {"distances_Å": {"M–X": 1.72, "M–Y": 3.45, "Y–H": 1.34, "X–H": 2.15}, "Bader_charges": {"M": 3.13, "X": -2.28, "Y": 0.06, "H": -0.02}, "Y's_neighbours_Å": "H 1.33, H 1.34", "gap_at_Γ_eV": {"r²SCAN+rVV10": 3.2, "PBE0-D3(BJ)": 4.93}}, "top": {"distances_Å": {"M–X": 1.8, "M–Y": 2.92, "Y–H": 2.0, "X–H": 1.1}, "Bader_charges": {"M": 3.08, "X": -2.1, "Y": -0.51, "H": 0.46}, "gap_at_Γ_eV": {"r²SCAN+rVV10": 3.14, "PBE0-D3(BJ)": 4.84}}, "products": {"distances_Å": {"M–X": 1.86, "M–Y": 2.28, "Y–H": 2.31, "X–H": 1.04}, "Bader_charges": {"M": 3.04, "X": -2.01, "Y": -0.59, "H": 0.44}, "Y's_neighbours_Å": "H 1.34, Si 2.28", "gap_at_Γ_eV": {"r²SCAN+rVV10": 3.25, "PBE0-D3(BJ)": 4.99}}, "atoms_about_M_at_the_top_Å": "Si(M) 0.00 0.00 0.00; O -0.29 -1.49 0.59; N 1.37 -0.37 -1.00; N -0.82 1.08 -1.14; N(X) 0.66 1.38 0.96; H(H) -0.11 1.34 1.73; Si 0.00 2.45 -0.41; Si 0.68 -2.12 1.74; Si 2.04 -1.93 -0.72; O 0.91 -0.82 2.63; S(Y) -1.89 0.54 2.16; H -1.43 -0.67 2.47; Si 1.30 -0.01 -2.66; Si 2.36 1.41 1.71; O 3.41 0.50 0.88; N 1.38 3.03 -1.30; N -1.17 3.58 0.15; N 2.63 3.12 1.37; Si -1.44 3.98 1.85; N -2.80 3.09 2.47", "rates": {"25 °C": {"log10_prefactor_per_s": 12.5, "log10_rate_once_there_per_s": -1.9, "log10_rate_at_1_bar_per_s": -17.3, "its_range_over_the_methods": [-25.1, -14.6], "free_energy_of_reaction_eV": 1.42}, "400 °C": {"log10_prefactor_per_s": 12.5, "log10_rate_once_there_per_s": 6.0, "log10_rate_at_1_bar_per_s": -5.5, "its_range_over_the_methods": [-8.9, -4.3], "free_energy_of_reaction_eV": 2.07}, "900 °C": {"log10_prefactor_per_s": 12.4, "log10_rate_once_there_per_s": 8.7, "log10_rate_at_1_bar_per_s": -1.3, "its_range_over_the_methods": [-3.2, -0.6], "free_energy_of_reaction_eV": 2.9}}}}], "run_times": ["r²SCAN+rVV10 relaxation of the film alone, in VASP, 3 runs (110 atoms): 224 to 251 s each on 16 vCPUs (AMD EPYC, Intel Xeon).", "a search for the reaction's paths with the learned potential PET-MAD and D3(BJ), 3 runs (113 atoms): 5,569 to 7,396 s each on 8 vCPUs (AMD EPYC).", "r²SCAN+rVV10 search for the saddle and its two sides, in VASP, with the learned potential PET-MAD choosing the steps, 5 runs (113 atoms): 1,229 to 2,075 s each on 16 vCPUs (AMD EPYC, Intel Xeon).", "r²SCAN+rVV10 relaxation of the products, in VASP, with the learned potential PET-MAD choosing the steps, 5 runs (113 atoms): 176 to 247 s each on 16 vCPUs (AMD EPYC, Intel Xeon).", "single points in r²SCAN+rVV10, then rev-vdW-DF2, then r²SCAN, then PBE0-D3(BJ), in VASP, 18 runs (3 to 113 atoms): 213 to 1,956 s each on 16 vCPUs (AMD EPYC, Intel Xeon).", "r²SCAN+rVV10 vibrations of the reacting atoms, by finite differences, in VASP, 20 runs (110 to 113 atoms): 478 to 4,316 s each on 16 vCPUs (AMD EPYC, Intel Xeon).", "r²SCAN+rVV10 single points with no spin, opposed spins and as a triplet, in VASP, 10 runs (113 atoms): 418 to 2,041 s each on 16 vCPUs (AMD EPYC, Intel Xeon).", "r²SCAN+rVV10 relaxation of the film once the gas is taken out, in VASP, with the learned potential PET-MAD choosing the steps, 5 runs (110 atoms): 224 to 337 s each on 16 vCPUs (AMD EPYC, Intel Xeon).", "r²SCAN+rVV10 relaxation and vibrations of the free gas, in VASP (3 atoms): 383 s on 16 vCPUs (AMD EPYC)."]}